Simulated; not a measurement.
{"formula": "Tl2Pb3UTe6", "space_group": "C2/m", "property": "orbital make-up of the electronic states", "method": {"name": "r²SCAN+rVV10, with Löwdin's projections of the states", "program": "our DFT code", "known_error": "In our tests on 61 crystals, our DFT code and VASP agreed within 0.05 eV on a centre and 1 point on a share nine times in ten, but another choice of orbitals often changes a share by 10 to 60% of itself, and typically moves a centre by 0.1 eV, or by 0.3 for an early metal's d and 0.7 for a metal's p."}, "notes": ["Our DFT code projects the states on free atoms' orbitals, made orthogonal by Löwdin's method, and our own script averages over energy, so counts and shares are approximate.", "A shell's centre is the mean energy of the middle 80% of its filled states, over all its element's atoms, and its marks are the means around their 10% and 90% points. Its count includes its share of the bonds, so a formally empty shell has one too.", "In reality the 5f states of U are much changed by spin–orbit coupling and by correlation, which are left out, so their figures are only a rough guide.", "The shares of the highest filled and the lowest empty state are means over any states that are degenerate with them. Those within 0.3 eV can differ, since a flatter band nearby can outweigh that state.", "The rest of the states lies in shells that aren't named, such as most elements' outer s, or in no orbital, as between the atoms. Most metals' empty p shells aren't projected on, so their neighbours' counts and shares take in part of that weight.", "The d shell of U is wide enough to take in part of the neighbours' states, so its weight in the filled states can be too high.", "These states are calculated without spin–orbit coupling, which would split Pb 6p, Te 5p and Tl 6p.", "The remaining notes are on the crystal's structure and ground state.", "A partly filled 5f shell has several states in r²SCAN, and a calculation can end in one that is up to 0.1 eV per atom above the lowest, with another gap and another ranking of the magnetic orders.", "The ground state's moments on uranium are the spins alone, without the orbital moments that spin–orbit coupling brings. The real moments on uranium, and their order, may be quite different, or they may vanish.", "With moments on an open 5f shell, the gap in r²SCAN+rVV10 was typically one to two thirds of HSE06's in our tests, both without spin–orbit coupling, which may narrow them.", "r²SCAN+rVV10 can choose the wrong magnetic order, or give one to a crystal that really has none."], "caution": "The crystal's structure or ground state is in some doubt; see the notes after the results.", "values": {"filled_shells": {"Tl 6s": {"electrons_per_atom": 1.9, "centre_eV": -4.61, "lower_mark_eV": -6.3, "upper_mark_eV": -0.6}, "Tl 6p": {"electrons_per_atom": 1.2, "centre_eV": null, "lower_mark_eV": null, "upper_mark_eV": -1.2}, "Pb 6s": {"electrons_per_atom": 1.9, "centre_eV": -7.64, "lower_mark_eV": -10.1, "upper_mark_eV": -2.4}, "Pb 6p": {"electrons_per_atom": 1.7, "centre_eV": null, "lower_mark_eV": null, "upper_mark_eV": -1.3}, "U 6d": {"electrons_per_atom": 2.4, "centre_eV": null, "lower_mark_eV": null, "upper_mark_eV": -0.7}, "U 5f": {"electrons_per_atom": 2.9, "centre_eV": -0.72, "lower_mark_eV": -1.7, "upper_mark_eV": -0.3}, "Te 5s": {"electrons_per_atom": 1.7, "centre_eV": -10.7, "lower_mark_eV": -11.6, "upper_mark_eV": -8.0}, "Te 5p": {"electrons_per_atom": 4.3, "centre_eV": -2.07, "lower_mark_eV": -4.5, "upper_mark_eV": -0.7}}, "shares_within_0.3_eV_of_the_valence_band_top_percent": {"Te 5p": 46, "U 5f": 28, "Tl 6s": 12, "Pb 6p": 4, "U 6d": 4, "Pb 6s": 2, "Tl 6p": 1, "Te 5s": 1, "the rest": 1}, "shares_within_0.3_eV_of_the_conduction_band_bottom_percent": {"U 5f": 79, "Te 5p": 13, "Pb 6p": 4, "Tl 6p": 1, "the rest": 1}, "shares_of_the_highest_filled_state_percent": {"Te 5p": 49, "U 5f": 29, "Tl 6s": 17, "Pb 6p": 2, "Te 5s": 1, "Pb 6s": 1, "the rest": 1}, "shares_of_the_lowest_empty_state_percent": {"U 5f": 79, "Te 5p": 12, "Pb 6p": 3, "Tl 6p": 2, "Pb 6s": 1, "U 6d": 1, "the rest": 1}}, "structure": {"cell": {"a": 8.114, "b": 13.965, "c": 7.887, "beta": 109.97}, "sites": [["Tl", "4g", 0, 0.1687, 0], ["Pb", "2c", 0, 0, 0.5], ["Pb", "4h", 0, 0.3393, 0.5], ["U", "2b", 0, 0.5, 0], ["Te", "4i", 0.2709, 0, 0.2537], ["Te", "8j", 0.2348, 0.3466, 0.2434]], "relaxed_in": "r²SCAN+rVV10", "starting_structure": "a calculated one from the Alexandria database"}, "ground_state": {"method": "r²SCAN+rVV10", "program": "our DFT code", "energy_above_hull_meV_per_atom": 17, "magnetic_order": "antiferromagnetic"}, "notes_on_the_results": {"notes": ["Part of Tl 6p lies far down, among the s bands, which pull its lower mark down to −11.0 eV, and can pull its centre too, which comes out at −3.89 eV, so neither is given as a value.", "Part of Pb 6p lies far down, among the s bands, which pull its lower mark down to −9.7 eV, and can pull its centre too, which comes out at −3.23 eV, so neither is given as a value.", "Part of U 6d lies far down, among the s bands, which pull its lower mark down to −10.5 eV, and can pull its centre too, which comes out at −3.17 eV, so neither is given as a value.", "Energies are from the valence-band top, and states are counted down to −12 eV, or −17 for Tl 6s, Tl 6p, Pb 6s, Pb 6p, U 6d, Te 5s and Te 5p. A shell may have gaps between its marks, so its centre is a mean and needn't be a level. Weight in a distant band can pull a mark far out, and the centre too.", "The remaining notes are on the crystal's structure and ground state.", "The ground state's band edges weren't searched for again with spin–orbit coupling, so its gap with that may be too wide."]}, "run_times": {"this_property": ["Our DFT code, r²SCAN+rVV10 single point with density of states, with its SCF unconverged (24 atoms, 75 k-points, 256-point k-mesh for the density of states, spin-polarised): 15 min on 16 vCPUs (Intel Xeon).", "Our DFT code, r²SCAN+rVV10 single point with density of states (24 atoms, 75 k-points, 256-point k-mesh for the density of states, spin-polarised): 37 min on 32 vCPUs (Intel Xeon).", "Together these used 24 vCPU-hours."]}}